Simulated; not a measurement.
{"formula": "Ti6AuGa", "space_group": "Pm-3", "property": "surface energy and work function", "of": {"face": "(1 1 0)", "terminations": ["2 Ti, with AuGa at 0.90 Å beneath it as cut", "2 Ti, with 2 Ti at 0.90 Å and AuGa at 1.80 Å beneath it as cut"]}, "method": {"name": "r²SCAN on a slab", "program": "dft", "known_error": "In our r²SCAN tests on four faces of Fe and Ni, work functions were 0.25 to 1.0 eV too low, and Fe's mean surface energy matched measurement; other magnets' are untested."}, "notes": ["The surface stress is rough: in our test on one face of a metal, it went from 0.8 to 1.9 N/m with the mesh and the thickness.", "The moments are sizes, for each element's outermost atoms, however deep those lie. Each is within a sphere whose radius is about 0.4 of its atom's shortest bond, so a change in that bond at the face changes the value by that alone.", "The cut breaks 38.5 Ti–Ti (2.52 to 3.11 Å), 11.0 Ti–Au (2.83 Å) and 11.0 Ti–Ga (2.84 Å) bonds per nm², for the two new faces together.", "The slab's two sides differ, so its energy and stress are their means, and any pair of numbers is in the order of the terminations.", "The slab is bare and stoichiometric. A learned potential (PET-OMat) chose its cut and starting positions, from which r²SCAN relaxed it, with its middle held. A reconstruction may have been missed, and no other thickness was tried.", "The values leave out spin–orbit coupling."], "caution": "Some of these results are doubtful; see the notes after them.", "structure": {"cell": {"a": 5.074}, "sites": [["Ti", "6f", 0.2486, 0, 0.5], ["Au", "1a", 0, 0, 0], ["Ga", "1b", 0.5, 0.5, 0.5]], "relaxed_in": "r²SCAN", "starting_structure": "a calculated one from the Open Quantum Materials Database", "slab": {"atoms": 32, "thickness_A": 14.4, "surface_cell": {"a": 5.07, "b": 7.18, "gamma": 90.0}}}, "values": {"mean_surface_energy_J_per_m2": 2.16, "work_function_eV": [3.55, 3.92], "mean_tensile_surface_stress_averaged_over_directions_N_per_m": 0.6, "outer_atoms_move_out_from_slab_middle_A": [{"Ti": -0.11}, {"Ti": -0.27}], "moment_within_spheres_of_topmost_atoms_μB": [{"Ti": {"least": 0.44, "greatest": 1.14}}, {"Ti": 0.76}], "their_moment_within_spheres_in_the_crystal_μB": [{"Ti": 0.3}, {"Ti": 0.0}]}, "ground_state": {"method": "r²SCAN", "program": "dft", "energy_above_hull_meV_per_atom": 0, "magnetic_order": "antiferromagnetic", "kind_of_order_is_decided_in_this_method": false}, "notes_on_the_results": {"notes": ["Those differ slightly, which adds to the error of any difference between the runs, and can by itself fail a check.", "The slab was started in the crystal's magnetic order, and no other was tried, but the spins of some Ti atoms near a face turned over.", "Another cut of this face gives 2.17 J/m².", "The remaining notes are on the crystal's structure and ground state.", "The magnetic order is undecided, since the lowest states are too close to rank with confidence. DFT often gives a metal weak moments that the real one lacks, so this one's may not be real."]}, "run_times": {"this_property": ["The learned potential PET-OMat, first guess at the structure, which DFT may not use (16 atoms): 10 s on 4 vCPUs (AMD EPYC).", "The learned potential PET-OMat, screening and relaxations of candidate slabs, 4 runs (at most 96 atoms): from 25 s to 79 s (both of those: 1 face) on 16 vCPUs, summing to 3.6 min.", "r²SCAN relaxation in a fixed cell, 3 runs (spin-polarised, cell with vacuum): from 9.7 min (48 atoms, 36 k-points, 6 steps) to 22 min (64 atoms, 24 k-points, 7 steps) on 16 vCPUs, summing to 46 min.", "r²SCAN relaxation in a fixed cell (64 atoms, 18 k-points, spin-polarised, cell with vacuum, 8 steps): 40 s on one H100 GPU.", "r²SCAN single point, 3 runs (spin-polarised, cell with vacuum): from 5.9 min (48 atoms, 64 k-points) to 15 min (64 atoms, 44 k-points) on 16 vCPUs (Intel Xeon), summing to 28 min.", "r²SCAN single point (16 atoms, 832 k-points, spin-polarised): 2.9 min on 4 vCPUs (Intel Xeon).", "r²SCAN single point, 5 runs (spin-polarised): from 6 s (16 atoms, 880 k-points) to 26 s (64 atoms, 40 k-points, cell with vacuum) on one H100 GPU, summing to 62 s.", "r²SCAN relaxation in a fixed cell, unfinished (96 atoms, 16 k-points, spin-polarised, cell with vacuum): 5.0 h on 32 vCPUs (Intel Xeon).", "r²SCAN relaxation in a fixed cell, with its SCF unconverged (32 atoms, 48 k-points, spin-polarised, cell with vacuum): 70 s on one H100 GPU.", "r²SCAN relaxation in a fixed cell (32 atoms, 48 k-points, spin-polarised, cell with vacuum, 6 steps): 1.9 h on 32 vCPUs (Intel Xeon).", "Together these used 241 vCPU-hours and 2.9 min of an H100.", "These runs were for 6 cuts of its faces together."]}}